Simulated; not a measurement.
{"formula": "C11H13BrN2O2", "space_group": "P2_1", "property": "band gap", "method": {"name": "HSE06, without phonons or spin–orbit coupling, but for the values that name the coupling", "program": "dft", "known_error": "In our tests on crystals of molecules or rare-gas atoms, HSE06's gap was 2 to 4.6 eV narrower than our G₀W₀'s and 3.8 narrower than one measured band gap, though 0.3 above one edge of absorption."}, "notes": ["HSE06's band edges were sought on its k-mesh, at points where the ground state's bands lie at or near their edges, and where its own levels pointed to a narrower gap. So a place that symmetry doesn't fix is usually taken from those bands, and is only rough.", "Coordinates of k are in the reciprocal axes of the conventional cell."], "structure": {"cell": {"a": 7.499, "b": 5.329, "c": 14.343, "beta": 101.89}, "sites": [["C", "2a", 0.0126, 0, 0.1593], ["C", "2a", 0.0123, 0.7167, 0.8996], ["C", "2a", 0.1392, 0.3563, 0.8319], ["C", "2a", 0.1835, 0.793, 0.9493], ["C", "2a", 0.2036, 0.98, 0.1993], ["C", "2a", 0.2853, 0.1801, 0.164], ["C", "2a", 0.293, 0.7741, 0.2629], ["C", "2a", 0.3092, 0.4321, 0.8808], ["C", "2a", 0.3617, 0.843, 0.3679], ["C", "2a", 0.3316, 0.6472, 0.9388], ["C", "2a", 0.5, 0.0534, 0.382], ["H", "2a", 0.1141, 0.7692, 0.4062], ["H", "2a", 0.1452, 0.0782, 0.3906], ["H", "2a", 0.1252, 0.1912, 0.7867], ["H", "2a", 0.1822, 0.4725, 0.0669], ["H", "2a", 0.2005, 0.961, 0.9928], ["H", "2a", 0.1984, 0.6173, 0.2609], ["H", "2a", 0.2563, 0.9323, 0.4875], ["H", "2a", 0.271, 0.6379, 0.6488], ["H", "2a", 0.4279, 0.6776, 0.4045], ["H", "2a", 0.4119, 0.7008, 0.2388], ["H", "2a", 0.4275, 0.231, 0.1757], ["H", "2a", 0.4284, 0.3247, 0.8736], ["H", "2a", 0.4672, 0.7012, 0.9756], ["O", "2a", 0.3639, 0.5005, 0.6595], ["O", "2a", 0.4846, 0.2441, 0.4266], ["N", "2a", 0.1562, 0.3216, 0.1049], ["N", "2a", 0.2107, 0.9116, 0.4153], ["Br", "2a", 0.0553, 0.9097, 0.622]], "relaxed_in": "r²SCAN+rVV10", "starting_structure": "a measured one from the Crystallography Open Database"}, "values": {"band_gap_eV": 4.18, "gap_type": "direct", "valence_top_at": "near k = (0, 0.44, 0)", "conduction_bottom_at": "near k = (0, 0.44, 0)", "least_direct_gap_eV": 4.18, "band_gap_with_spin_orbit_eV": 4.18}, "ground_state": {"method": "r²SCAN+rVV10", "program": "dft", "energy_above_hull_meV_per_atom": 155, "band_gap_eV": 3.46, "magnetic_order": "none"}, "notes_on_the_results": {"notes": ["The valence bands are as high at a point near k = (0.49, 0.41, −0.48), to within 0.01 eV.", "Spin–orbit coupling doesn't change the gap in r²SCAN on this structure, and so is taken not to change HSE06's."]}, "run_times": {"this_property": ["HSE06 single point with band energies (58 atoms, 12 k-points, bands at 8 k-points): 55 s on 16 vCPUs (AMD EPYC).", "r²SCAN single point, 2 runs (58 atoms): 7 s (18 k-points) and 22 s (80 k-points) on 16 vCPUs (AMD EPYC).", "r²SCAN single point with band energies, 3 runs (58 atoms, 18 k-points): from 17 s (bands at 27 k-points) to 24 s (bands at 56 k-points) on 16 vCPUs (AMD EPYC), summing to 60 s.", "r²SCAN+SOC single point with band energies (58 atoms, 18 k-points, with a search for the band edges over many further k-points): 1.9 min on 16 vCPUs (AMD EPYC).", "Together these used 69 vCPU-minutes.", "Of these, the runs added for a study of the band edges with spin–orbit coupling (methods run: r²SCAN, r²SCAN+SOC) used 54 vCPU-minutes.", "A calculation may also rest on runs that weren't added for it."]}}